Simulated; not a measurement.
{"series": "On the (110) face of a rutile dioxide, a metal atom takes 2 acac", "what_changes": "the compound", "about": "These values are gathered from the members' own records, and the series may have further members that aren't given here. A pair of members is compared in the methods that have both. The methods disagree on it if two put it in opposite orders, each by more than any stated margin, and it's otherwise too close to tell if one is within that margin. Signs are counted likewise. A percentage is null where the mean size is within the margin. Agreement between methods doesn't show that they're right.", "quantities": [{"quantity": "the energy to take up the last ligand from its acid, in eV", "methods_and_checks": ["A model of a step in thermal atomic layer etching. Materials and reagents are varied systematically, so this pair needn't be a known or workable etch. Each value is the energy of its equation's right side less the left, so a large positive one is a very unfavourable step. What isn't in square brackets is a gas. Each gas is the one written molecule, though some would condense or form dimers, as those of Al and Ga do strongly. Plane-wave PAW DFT, with no zero-point terms. Learned potentials proposed the structures, r²SCAN+rVV10 converged them, and any other method is a single point on those. RPBE has no dispersion term, so can put a state that dispersion binds, as it does a large adsorbed molecule, far too high. This sort missed our check against whether acetylacetone etches oxide powders continuously, a little or not at all, which tests only an order. Over 9 cases, the energy of an atom's whole removal from one flat face in r²SCAN+rVV10 put 7 of 20 like pairs (35%) in the measured order, where the mark was 75% and chance gives 50%. So these energies alone don't tell which oxides an acid etches. No other acid was tested. Split afterwards, 4 of 6 pairs of one valence were right, but only 3 of the other 14. The likely reason is that these energies lack the entropy of the gas that is used up, and so favour a metal that takes more ligands. With two or more ligands on the atom, one search alone can miss a far lower form. "], "members": [{"member": "GeO₂", "note": "[Ge with 1 acac, 1 H] + Hacac → [Ge with 2 acac, 2 H]. With 2 acac, the Ge atom has moved 4.5 Å from its site, and is already partly removed. acac is acetylacetonate. By a learned potential, the surface with 2 acac on its Ge atom and 2 H on its O atoms is metastable by about 2.0 eV. Its own record lists a doubt.", "r²SCAN+rVV10": 0.1, "HSE06-D3(BJ)": 0.25, "rev-vdW-DF2": 0.08, "RPBE": 1.18, "ωB97M-V": 0.03}, {"member": "SnO₂", "note": "[Sn with 1 acac, 1 H] + Hacac → [Sn with 2 acac, 2 H]. With 2 acac, 1 proton lies under the surface, and no way there was calculated. So that state's energy isn't that of binding on top. acac is acetylacetonate. By a learned potential, the surface with 2 acac on its Sn atom and 2 H on its O atoms is metastable by about 2.6 eV. Its own record lists a doubt.", "r²SCAN+rVV10": -0.22, "HSE06-D3(BJ)": 0.03, "rev-vdW-DF2": -0.15, "RPBE": 1.07}, {"member": "TiO₂", "note": "[Ti with 1 acac, 1 H] + Hacac → [Ti with 2 acac, 2 H]. With 2 acac, the Ti atom has moved 5.3 Å from its site, and is already partly removed. acac is acetylacetonate. By a learned potential, the surface with 2 acac on its Ti atom and 2 H on its O atoms is metastable by about 1.3 eV. Its own record lists a doubt.", "r²SCAN+rVV10": -0.66, "HSE06-D3(BJ)": -0.54, "rev-vdW-DF2": -0.48, "RPBE": 0.9, "ωB97M-V": -0.73}], "agreement": {"margin": 0.03, "all methods but RPBE": {"on_each_member's_sign": {"agree": 1, "disagree": 0, "too_close_to_tell": 2}, "on_each_pair's_order": {"agree": 3, "disagree": 0}}, "all methods": {"on_each_member's_sign": {"agree": 0, "disagree": 2, "too_close_to_tell": 1}, "on_each_pair's_order": {"agree": 3, "disagree": 0}}, "HSE06-D3(BJ) against r²SCAN+rVV10": {"on_each_member's_sign": {"agree": 2, "disagree": 0, "too_close_to_tell": 1}, "on_each_pair's_order": {"agree": 3, "disagree": 0}, "mean_difference": 0.173, "mean_absolute_difference_as_percent_of_the_mean_size": 53.1, "mean_absolute_difference_in_changes_between_members_as_percent_of_their_mean_size": 17.1}, "rev-vdW-DF2 against r²SCAN+rVV10": {"on_each_member's_sign": {"agree": 3, "disagree": 0}, "on_each_pair's_order": {"agree": 3, "disagree": 0}, "mean_difference": 0.0767, "mean_absolute_difference_as_percent_of_the_mean_size": 27.6, "mean_absolute_difference_in_changes_between_members_as_percent_of_their_mean_size": 26.3}, "ωB97M-V against r²SCAN+rVV10": {"on_each_member's_sign": {"agree": 1, "disagree": 0, "too_close_to_tell": 1}, "on_each_pair's_order": {"agree": 1, "disagree": 0}, "mean_difference": -0.07, "mean_absolute_difference_as_percent_of_the_mean_size": 18.4, "mean_absolute_difference_in_changes_between_members_as_percent_of_their_mean_size": 0.0}, "RPBE against r²SCAN+rVV10": {"on_each_member's_sign": {"agree": 1, "disagree": 2}, "on_each_pair's_order": {"agree": 3, "disagree": 0}, "mean_difference": 1.31, "mean_absolute_difference_as_percent_of_the_mean_size": 401.0, "mean_absolute_difference_in_changes_between_members_as_percent_of_their_mean_size": 63.2}}}]}